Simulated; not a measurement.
{"formula": "RhGa2", "space_group": "Pnma", "property": "Bader charges", "method": {"name": "r²SCAN, with Bader's analysis of the density", "program": "our DFT code", "known_error": "In our tests on over 100 crystals, our DFT code's and VASP's mean charges of an element differed by 0.01 e in the median, and by about 0.3 e at most, in perchlorates, where our DFT code's match a calculation with all the electrons."}, "notes": ["Sites are numbered by element in the order of the structure's list, and are given only where an element's atoms differ by 0.05 e or more.", "A Bader charge is not an oxidation state: in a salt it's usually smaller, and in an alloy it also counts how the atoms share the space.", "Our own script averages the atoms' charges, and gives any maximum of the density on a bond between two like atoms of a non-metal or metalloid to those atoms.", "Electrons between the atoms, as in an electride, count as an atom's unless the density has a maximum there."], "values": {"mean_charges_e": {"Rh": -0.82, "Ga": 0.41}, "charges_of_unlike_sites_e": {"Ga1": 0.38, "Ga2": 0.44}, "mean_basin_volumes_Å3": {"Rh": 18.0, "Ga": 13.4}}, "structure": {"cell": {"a": 5.661, "b": 3.739, "c": 8.453}, "sites": [["Rh", "4c", 0.2377, 0.25, 0.1729], ["Ga", "4c", 0.341, 0.25, 0.4658], ["Ga", "4c", 0.4495, 0.25, 0.844]], "relaxed_in": "r²SCAN", "starting_structure": "a calculated one from the Open Quantum Materials Database"}, "ground_state": {"method": "r²SCAN", "program": "our DFT code", "energy_above_hull_meV_per_atom": 0, "magnetic_order": "none"}, "run_times": {"this_property": ["Our DFT code, r²SCAN single point with Bader charges (12 atoms, 480 k-points): 34 s on 4 vCPUs (AMD EPYC)."]}}